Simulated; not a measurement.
{"formula": "LaNi5Zn7", "space_group": "Imm2", "property": "electric field gradients and quadrupole couplings", "method": {"name": "r²SCAN", "program": "our DFT code", "known_error": "In our tests on 74 crystals, 83 quadrupole couplings of various elements lay typically 10% from the measured ones, and within 25% four times in five, though small ones can be far off."}, "notes": ["The gradients are for atoms at rest. Vzz is the tensor's principal value of largest size. A coupling is the size of eQVzz/h, for the isotope's tabulated quadrupole moment Q (Stone, IAEA, INDC(NDS)-0833, 2021). A site's number counts its element's sites in the structure's order."], "caution": "Some of these results are doubtful; see the notes after them.", "values": {"sites": {"La": {"Vzz_1e21_V_per_m2": 5.12, "asymmetry": 0.42, "Vzz_axis": "along a", "isotope": "139La", "quadrupole_coupling_size_MHz": 25.5, "highest_NQR_line_MHz": 5.37}, "Ni1": {"Vzz_1e21_V_per_m2": -3.11, "asymmetry": 0.04, "isotope": "61Ni", "quadrupole_coupling_size_MHz": 12.2, "highest_NQR_line_MHz": 6.08}, "Ni2": {"Vzz_1e21_V_per_m2": -3.58, "asymmetry": 0.44, "isotope": "61Ni", "quadrupole_coupling_size_MHz": 14.0, "highest_NQR_line_MHz": 7.23}, "Zn1": {"Vzz_1e21_V_per_m2": -4.48, "asymmetry": 0.9, "isotope": "67Zn", "quadrupole_coupling_size_MHz": 13.2, "highest_NQR_line_MHz": 3.55}, "Zn2": {"Vzz_1e21_V_per_m2": 4.73, "asymmetry": 0.74, "isotope": "67Zn", "quadrupole_coupling_size_MHz": 14.0, "highest_NQR_line_MHz": 3.85}, "Zn3": {"Vzz_1e21_V_per_m2": -6.86, "asymmetry": 0.85, "isotope": "67Zn", "quadrupole_coupling_size_MHz": 20.3, "highest_NQR_line_MHz": 5.49}, "Zn4": {"Vzz_1e21_V_per_m2": -7.14, "asymmetry": 0.52, "isotope": "67Zn", "quadrupole_coupling_size_MHz": 21.0, "highest_NQR_line_MHz": 6.02}, "Zn5": {"Vzz_1e21_V_per_m2": -4.89, "asymmetry": 0.04, "isotope": "67Zn", "quadrupole_coupling_size_MHz": 14.4, "highest_NQR_line_MHz": 4.32}}}, "structure": {"cell": {"a": 4.965, "b": 8.571, "c": 8.485}, "sites": [["La", "2a", 0, 0, 0], ["Ni", "2b", 0, 0.5, 0.2851], ["Ni", "8e", 0.2486, 0.2508, 0.765], ["Zn", "2a", 0, 0, 0.3548], ["Zn", "2a", 0, 0, 0.6599], ["Zn", "2b", 0, 0.5, 0.7474], ["Zn", "4d", 0, 0.2772, 0.5116], ["Zn", "4d", 0, 0.3514, 0.0265]], "relaxed_in": "r²SCAN", "starting_structure": "a calculated one from the Alexandria database"}, "ground_state": {"method": "r²SCAN", "program": "our DFT code", "energy_above_hull_meV_per_atom": 43, "magnetic_order": "none"}, "notes_on_the_results": {"notes": ["The gradient at Ni1 and Ni2 is less sure than the known error says. In our repeats of gradients over 0.3 × 10²¹ V/m² that passed our other checks, our DFT code's and VASP's sizes differed by over a quarter at 17 of 48 sites of Ni and 12 of 44 of Ir, against 4% of all others.", "At Ni1, Ni2, Zn1, Zn2, Zn3, Zn4 and Zn5, a coarser mesh of k-points may change the gradient by up to a quarter, or by 0.04 × 10²¹ V/m² where it is small.", "Where the asymmetry is near 1, Vzz's sign and axis say little."]}, "run_times": {"this_property": ["Our DFT code, r²SCAN single point with electric field gradients, 2 runs (13 atoms): 29 s (500 k-points) and 52 s (1,215 k-points) on 16 vCPUs (AMD EPYC)."]}}